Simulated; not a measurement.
{"formula": "Cs9GaO4", "space_group": "I4/mcm", "property": "surface energy and work function", "of": {"face": "(1 1 0)", "termination": "half a plane of Cs, with Cs at 1.91 Å beneath it as cut"}, "method": {"name": "r²SCAN+rVV10 on a slab", "program": "dft", "known_error": "In our r²SCAN tests on four faces of Fe and Ni, work functions were 0.25 to 1.0 eV too low, and Fe's mean surface energy matched measurement; other magnets' are untested."}, "notes": ["The slab was started in the crystal's magnetic order, and no other was tried at the face.", "The surface stress is rough: in our test on one face of a metal, it went from 0.8 to 1.9 N/m with the mesh and the thickness.", "The cut leaves half of one plane on each side, and a face that ends in a whole plane can have very different values.", "The cut breaks 5.9 Cs–Cs (5.28 Å) bonds per nm², for the two new faces together.", "The slab is bare and stoichiometric. A learned potential (PET-OMat) chose its cut and starting positions, from which r²SCAN+rVV10 relaxed it. A reconstruction may have been missed, and no other thickness was tried."], "caution": "Some of these results are doubtful; see the notes after them.", "structure": {"cell": {"a": 15.522, "c": 12.387}, "sites": [["Cs", "4c", 0, 0, 0], ["Cs", "8h", 0.0805, 0.5805, 0], ["Cs", "8h", 0.3371, 0.8371, 0], ["Cs", "16j", 0.2756, 0, 0.25], ["Ga", "4b", 0, 0.5, 0.25], ["O", "16l", 0.0689, 0.5689, 0.3406]], "relaxed_in": "r²SCAN+rVV10", "starting_structure": "a calculated one from the Open Quantum Materials Database", "slab": {"atoms": 28, "thickness_A": 11.0, "surface_cell": {"a": 12.39, "b": 12.6, "gamma": 119.4}}}, "values": {"surface_energy_J_per_m2": 0.11, "work_function_eV": 1.93, "tensile_surface_stress_averaged_over_directions_N_per_m": 0.1, "outer_atoms_move_out_from_slab_middle_A": {"Cs": 0.03}}, "ground_state": {"method": "r²SCAN+rVV10", "program": "dft", "energy_above_hull_meV_per_atom": 0, "magnetic_order": "ferromagnetic", "kind_of_order_is_decided_in_this_method": false}, "notes_on_the_results": {"notes": ["The atoms of so soft a crystal can stay where the learned potential left them, with forces under the limit, so the outer atoms' moves are unsure.", "Another cut of this face gives 0.1 J/m², as the mean of its two sides.", "The remaining notes are on the crystal's structure and ground state.", "The magnetic order is undecided, since a rougher run with opposed spins, which are slight within the atomic spheres, ended near or below parallel spins and wasn't followed up. DFT often gives a metal weak moments that the real one lacks, so this one's may not be real."]}, "run_times": {"this_property": ["The learned potential PET-OMat, first guess at the structure, which DFT may not use (28 atoms): 9 s on 4 vCPUs (Intel Xeon).", "The learned potential PET-OMat, screening and relaxations of candidate slabs, 4 runs: from 75 s (at most 96 atoms, 1 face) to 6.6 min (at most 96 atoms, 12 faces) on 16 vCPUs (AMD EPYC), summing to 15 min.", "r²SCAN+rVV10 relaxation in a fixed cell, 5 runs (9 k-points, spin-polarised, cell with vacuum): from 2.4 min (28 atoms, 5 steps) to 23 min (56 atoms, 7 steps) on 16 vCPUs (AMD EPYC), summing to 64 min.", "r²SCAN+rVV10 single point, 6 runs (spin-polarised): from 2.8 min (28 atoms, 25 k-points, cell with vacuum) to 16 min (28 atoms, 180 k-points) on 16 vCPUs (AMD EPYC), summing to 46 min.", "r²SCAN+rVV10 single point, 2 runs (56 atoms, 25 k-points, spin-polarised, cell with vacuum): 10 to 18 min each on 32 vCPUs (AMD EPYC).", "Together these used 48 vCPU-hours.", "These runs were for 5 cuts of its faces together."]}}